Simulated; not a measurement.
{"material": "amorphous Sc₀.₇Si₀.₃O₁.₆₅ on Si", "family": "amorphous insulators on silicon, germanium and other cubic channels", "design": {"channel": "Si", "host": "Sc", "guest": "Si", "share": 0.3, "nitrogen": 0}, "what": "one periodic stack of amorphous Sc₀.₇Si₀.₃O₁.₆₅ and Si(001), with two interfaces", "formula": "Sc32O92Si102", "method": "A stack is periodic, with two abrupt interfaces on Si(001), and has no native oxide, interlayer, hydrogen or fixed charge. The insulator has just enough extra anions to take the electrons of the faces' cut bonds. The insulator was melted and quenched between the faces by the learned potential PET-MAD, with every mass set to 25 u, under restraints that keep the channel whole, its back bonds free of anions, the anions apart and the film unpolarised. Then r²SCAN relaxed it for up to about eight steps at one k-point, with the channel's inner planes held, and lined up the two sides by the potentials at their atoms. The insulator's edges are medians over 6 cells of the glass alone, which PET-MAD quenched and r²SCAN relaxed. They are from PBE0 with 1/ε∞ of exact exchange, in one snapshot of PET-MAD's zero-point and 300 K vibrations. The channel's edges are HSE06's at r²SCAN's lattice, with the valence edge raised as spin–orbit coupling raises r²SCAN's. The code is our DFT code, but for the channel's lattice and spin–orbit shift and the glass's ε∞, which are VASP's.", "check_against_measurements": {"summary": "This method failed its check, against internal photoemission from one group on 12 channels and photoemission from seven groups on silicon. Between channels, a change in the insulator's conduction edge over the channel's valence edge was 0.68 eV off (root mean square), where 0.5 was allowed and predicting no change gives 0.70. A change of insulator was 0.69 eV off for electrons, against 0.64, and 0.87 for holes, against 0.92. Without silica, both were about twice as far off as predicting no change. Against internal photoemission, the conduction edges of insulators other than silica lay 0.5 eV too low on silicon, on average, and 0.5 eV too high on germanium. Barriers for holes were 0.7 eV too high on average, and Al₂O₃'s and HfO₂'s on silicon 0.9 to 2.3 eV too high. Nine of the alloy channels weren't compared, SiGe among them. The channel's gap, which the barrier for electrons subtracts, is unchecked, as are the density, the permittivity and the bonds.", "properties": {}}, "caveats": ["The potential feels no long-range field, and it sets where the ions near the interface end up, and so the interface's dipole. Melting eight pairs again in r²SCAN moved their mean barriers by up to 0.7 eV, and the standard errors leave that out.", "A stack has a gap if r²SCAN gives it over 0.3 eV at its one k-point. The others are averaged in, and the mean is unsound if they are the majority.", "By our own rule, a cell is partly crystallised if its cations' strongest Bragg peak is over half a perfect crystal's. Glassy ones have 0.15 to 0.4 of it, and some lie between.", "The hybrid's gaps of these glasses can miss those of real films by about 2 eV either way. Silica's is 9.9 eV against a measured 8.9 (Afanas'ev and Stesmans, 2000)."], "against_photoemission": "This very pair wasn't compared. In the check's Sc₂O₃ on Si, the insulator's conduction edge over the channel's valence edge is 0.33 eV below one group's measured value, and the barrier for holes is 0.51 eV above what follows from that group's gap of the insulator. This design may miss by another amount.", "this_stack": {"electron_barrier_ev": 1.885, "hole_barrier_ev": 3.839, "r2scan_gap_at_one_k_point_ev": 1.247}, "mean_of_all_stacks": {"electron_barrier_ev": 2.138, "hole_barrier_ev": 3.585, "percent_with_a_gap": 100.0}, "partly_crystallised": false, "strongest_bragg_peak_of_the_cations": 0.188, "mean_atom_of_the_channel_faces": {"bonds_to_insulator_anions": 2.0, "bonds_to_insulator_cations": 0.0, "bonds_along_the_face": 0.0, "share_with_under_four_bonds": 0.0}, "largest_force_left_ev_angstrom": 0.168, "quench_ps": 13.8, "structure_from_learned_potential": {"lattice_angstrom": [[10.88, 0.0, 0.0], [0.0, 10.88, 0.0], [0.0, 0.0, 31.195]], "sites_fractional": [["Si", 0.98, 0.9716, 0.44], ["Si", 0.2768, 0.2774, 0.4397], ["Si", 0.9707, 0.4778, 0.4344], ["Si", 0.2861, 0.77, 0.4381], ["Si", 0.4809, 0.9901, 0.4346], ["Si", 0.7732, 0.2628, 0.4355], ["Si", 0.4804, 0.4918, 0.4359], ["Si", 0.7691, 0.7699, 0.4352], ["Si", 0.1267, 0.3762, 0.3949], ["Si", 0.3719, 0.1315, 0.3931], ["Si", 0.1285, 0.8701, 0.3971], ["Si", 0.377, 0.6281, 0.3904], ["Si", 0.6266, 0.3766, 0.3953], ["Si", 0.8822, 0.1201, 0.394], ["Si", 0.6267, 0.8801, 0.3931], ["Si", 0.8715, 0.6246, 0.3917], ["Si", 0.0046, 0.2489, 0.3501], ["Si", 0.2465, 0.0007, 0.3507], ["Si", 0.0032, 0.7497, 0.3502], ["Si", 0.2481, 0.5008, 0.3492], ["Si", 0.5017, 0.252, 0.3498], ["Si", 0.7521, 0.0027, 0.3492], ["Si", 0.5048, 0.7524, 0.3486], ["Si", 0.7467, 0.5001, 0.3489], ["Si", 0.125, 0.125, 0.3052], ["Si", 0.375, 0.375, 0.3052], ["Si", 0.125, 0.625, 0.3052], ["Si", 0.375, 0.875, 0.3052], ["Si", 0.625, 0.125, 0.3052], ["Si", 0.875, 0.375, 0.3052], ["Si", 0.625, 0.625, 0.3052], ["Si", 0.875, 0.875, 0.3052], ["Si", 0.0, 0.0, 0.2616], ["Si", 0.25, 0.25, 0.2616], ["Si", 0.0, 0.5, 0.2616], ["Si", 0.25, 0.75, 0.2616], ["Si", 0.5, 0.0, 0.2616], ["Si", 0.75, 0.25, 0.2616], ["Si", 0.5, 0.5, 0.2616], ["Si", 0.75, 0.75, 0.2616], ["Si", 0.125, 0.375, 0.218], ["Si", 0.375, 0.125, 0.218], ["Si", 0.125, 0.875, 0.218], ["Si", 0.375, 0.625, 0.218], ["Si", 0.625, 0.375, 0.218], ["Si", 0.875, 0.125, 0.218], ["Si", 0.625, 0.875, 0.218], ["Si", 0.875, 0.625, 0.218], ["Si", 0.0, 0.25, 0.1744], ["Si", 0.25, 0.0, 0.1744], ["Si", 0.0, 0.75, 0.1744], ["Si", 0.25, 0.5, 0.1744], ["Si", 0.5, 0.25, 0.1744], ["Si", 0.75, 0.0, 0.1744], ["Si", 0.5, 0.75, 0.1744], ["Si", 0.75, 0.5, 0.1744], ["Si", 0.125, 0.125, 0.1308], ["Si", 0.375, 0.375, 0.1308], ["Si", 0.125, 0.625, 0.1308], ["Si", 0.375, 0.875, 0.1308], ["Si", 0.625, 0.125, 0.1308], ["Si", 0.875, 0.375, 0.1308], ["Si", 0.625, 0.625, 0.1308], ["Si", 0.875, 0.875, 0.1308], ["Si", 0.9988, 0.003, 0.0889], ["Si", 0.2525, 0.249, 0.0836], ["Si", 0.0115, 0.4873, 0.0878], ["Si", 0.2564, 0.7453, 0.0884], ["Si", 0.5034, 0.9985, 0.0848], ["Si", 0.7443, 0.2559, 0.0857], ["Si", 0.5046, 0.4976, 0.0836], ["Si", 0.7477, 0.7494, 0.0871], ["Si", 0.1316, 0.3697, 0.036], ["Si", 0.3793, 0.1253, 0.0392], ["Si", 0.1306, 0.8788, 0.0498], ["Si", 0.3825, 0.6278, 0.0411], ["Si", 0.6288, 0.3801, 0.0344], ["Si", 0.8739, 0.1268, 0.046], ["Si", 0.632, 0.8726, 0.0394], ["Si", 0.8774, 0.6135, 0.0511], ["Si", 0.9729, 0.2577, 0.9974], ["Si", 0.2639, 0.9753, 0.0013], ["Si", 0.0162, 0.7313, 0.0145], ["Si", 0.2328, 0.5364, 0.9966], ["Si", 0.5293, 0.2192, 0.9921], ["Si", 0.7467, 0.0168, 0.9982], ["Si", 0.4808, 0.7769, 0.9955], ["Si", 0.7939, 0.491, 0.9966], ["Si", 0.9969, 0.4795, 0.7656], ["Sc", 0.6281, 0.3976, 0.5686], ["O", 0.8066, 0.9852, 0.9508], ["Sc", 0.8889, 0.1821, 0.9002], ["Sc", 0.6728, 0.3186, 0.661], ["O", 0.53, 0.7477, 0.9467], ["O", 0.249, 0.4766, 0.5282], ["O", 0.1785, 0.482, 0.8648], ["O", 0.1082, 0.0633, 0.7307], ["Si", 0.5963, 0.7678, 0.813], ["O", 0.3702, 0.8763, 0.9877], ["O", 0.9906, 0.4407, 0.8145], ["O", 0.635, 0.1133, 0.9898], ["O", 0.9498, 0.7807, 0.9694], ["O", 0.1835, 0.9827, 0.8343], ["Sc", 0.7959, 0.0997, 0.5917], ["Si", 0.0641, 0.909, 0.855], ["O", 0.9385, 0.0049, 0.6728], ["Si", 0.4899, 0.7123, 0.8975], ["Si", 0.1998, 0.6533, 0.7241], ["Si", 0.6155, 0.1398, 0.5091], ["O", 0.0287, 0.6053, 0.5752], ["O", 0.7306, 0.7502, 0.7908], ["O", 0.0297, 0.0184, 0.4867], ["O", 0.4981, 0.2376, 0.9413], ["O", 0.9964, 0.3562, 0.7356], ["O", 0.4966, 0.2819, 0.8595], ["O", 0.1315, 0.5414, 0.7529], ["O", 0.2701, 0.2787, 0.7519], ["O", 0.726, 0.1982, 0.48], ["Sc", 0.0721, 0.4758, 0.5325], ["O", 0.027, 0.8347, 0.5418], ["O", 0.3629, 0.7743, 0.8807], ["Si", 0.5525, 0.1837, 0.895], ["Si", 0.8886, 0.6799, 0.9316], ["O", 0.4384, 0.9754, 0.6023], ["O", 0.4493, 0.4583, 0.5658], ["Si", 0.0506, 0.9826, 0.5369], ["Sc", 0.3426, 0.2743, 0.8161], ["O", 0.2055, 0.0549, 0.6392], ["Sc", 0.1222, 0.1787, 0.5967], ["O", 0.2845, 0.5507, 0.6963], ["O", 0.9816, 0.1649, 0.9563], ["O", 0.3843, 0.0952, 0.8012], ["Sc", 0.352, 0.6274, 0.5315], ["O", 0.0013, 0.6024, 0.914], ["O", 0.0681, 0.8016, 0.6243], ["O", 0.2716, 0.5407, 0.9473], ["Sc", 0.5151, 0.0299, 0.7575], ["O", 0.6846, 0.4303, 0.7972], ["O", 0.0577, 0.5121, 0.6619], ["Si", 0.6213, 0.6379, 0.511], ["O", 0.2675, 0.7016, 0.4829], ["O", 0.3869, 0.3817, 0.4529], ["O", 0.5771, 0.9191, 0.7105], ["O", 0.789, 0.5875, 0.956], ["Sc", 0.9034, 0.7823, 0.7658], ["O", 0.7685, 0.9826, 0.8346], ["O", 0.2405, 0.7358, 0.5716], ["Sc", 0.1184, 0.9374, 0.6829], ["O", 0.5407, 0.7291, 0.542], ["O", 0.7178, 0.45, 0.7093], ["O", 0.979, 0.0174, 0.8808], ["Sc", 0.461, 0.7904, 0.6901], ["Sc", 0.3864, 0.1272, 0.6373], ["Sc", 0.1136, 0.1141, 0.7909], ["O", 0.8793, 0.3714, 0.9831], ["O", 0.3838, 0.8824, 0.4477], ["O", 0.8231, 0.7767, 0.9006], ["Sc", 0.9474, 0.4074, 0.6227], ["O", 0.8159, 0.7477, 0.6931], ["Sc", 0.2715, 0.8994, 0.6056], ["O", 0.5062, 0.8814, 0.7994], ["O", 0.0857, 0.748, 0.7121], ["O", 0.6725, 0.0539, 0.5468], ["O", 0.8718, 0.8707, 0.4503], ["O", 0.5398, 0.6329, 0.8013], ["O", 0.5293, 0.0547, 0.4789], ["O", 0.1603, 0.2637, 0.8294], ["Sc", 0.0169, 0.953, 0.9417], ["O", 0.5547, 0.6335, 0.7162], ["O", 0.8341, 0.5594, 0.6333], ["O", 0.5683, 0.7525, 0.6378], ["Sc", 0.4178, 0.5606, 0.753], ["Si", 0.0798, 0.3803, 0.8509], ["Sc", 0.3517, 0.3191, 0.5311], ["Sc", 0.6872, 0.3013, 0.7519], ["O", 0.1829, 0.0164, 0.5575], ["O", 0.0172, 0.5384, 0.4776], ["O", 0.5425, 0.2577, 0.5294], ["O", 0.7738, 0.2913, 0.606], ["O", 0.8737, 0.3679, 0.4485], ["O", 0.598, 0.7862, 0.8663], ["Si", 0.7999, 0.0478, 0.7896], ["Sc", 0.1506, 0.3936, 0.697], ["O", 0.9222, 0.1363, 0.7885], ["O", 0.7213, 0.9611, 0.6233], ["O", 0.9623, 0.07, 0.5675], ["O", 0.403, 0.4404, 0.8016], ["O", 0.7025, 0.1776, 0.8956], ["Si", 0.3785, 0.2528, 0.7177], ["Sc", 0.6768, 0.6099, 0.6622], ["O", 0.984, 0.3188, 0.8834], ["O", 0.039, 0.2623, 0.6558], ["O", 0.1021, 0.8266, 0.896], ["O", 0.2966, 0.8475, 0.6678], ["Sc", 0.4134, 0.4005, 0.6257], ["Sc", 0.9637, 0.6703, 0.6589], ["Sc", 0.7045, 0.5764, 0.759], ["O", 0.7696, 0.2042, 0.7002], ["O", 0.5232, 0.2494, 0.6301], ["Sc", 0.9535, 0.1649, 0.7055], ["O", 0.3147, 0.7166, 0.7493], ["O", 0.3149, 0.3066, 0.6733], ["O", 0.5889, 0.4706, 0.632], ["Sc", 0.7251, 0.9243, 0.8912], ["O", 0.9987, 0.843, 0.8144], ["O", 0.5093, 0.3208, 0.7283], ["Sc", 0.1766, 0.6287, 0.9015], ["Sc", 0.3808, 0.9531, 0.8467], ["Si", 0.0879, 0.7398, 0.5764], ["O", 0.7089, 0.7143, 0.479], ["O", 0.1212, 0.6373, 0.9982], ["Sc", 0.5433, 0.4621, 0.8409], ["O", 0.5098, 0.5697, 0.8892], ["O", 0.3005, 0.2531, 0.5902], ["O", 0.5112, 0.569, 0.4814], ["O", 0.4129, 0.1112, 0.7062], ["O", 0.0345, 0.3357, 0.5722], ["Sc", 0.5863, 0.8742, 0.5897], ["O", 0.5031, 0.043, 0.8849], ["O", 0.8255, 0.9494, 0.7505], ["O", 0.6952, 0.5309, 0.5353], ["Sc", 0.7634, 0.9255, 0.6864], ["O", 0.8968, 0.5886, 0.7581], ["O", 0.1795, 0.006, 0.9607], ["O", 0.6713, 0.1239, 0.7767], ["O", 0.2429, 0.2322, 0.4873]]}, "structure_after_r2scan": {"lattice_angstrom": [[10.88, 0.0, 0.0], [0.0, 10.88, 0.0], [0.0, 0.0, 31.195]], "sites_fractional": [["Si", 0.9753, 0.9717, 0.4393], ["Si", 0.2716, 0.2778, 0.4391], ["Si", 0.9681, 0.4786, 0.434], ["Si", 0.2828, 0.7705, 0.4372], ["Si", 0.4767, 0.9894, 0.4338], ["Si", 0.7709, 0.2645, 0.4358], ["Si", 0.4758, 0.4908, 0.4354], ["Si", 0.7642, 0.7718, 0.4344], ["Si", 0.1234, 0.3774, 0.3948], ["Si", 0.3686, 0.1321, 0.3931], ["Si", 0.1252, 0.8712, 0.3971], ["Si", 0.3746, 0.6286, 0.3903], ["Si", 0.6243, 0.3768, 0.3956], ["Si", 0.8791, 0.1216, 0.3943], ["Si", 0.6234, 0.8815, 0.3926], ["Si", 0.8685, 0.6257, 0.392], ["Si", 0.0031, 0.2484, 0.3498], ["Si", 0.2454, 0.9997, 0.3504], ["Si", 0.0017, 0.7491, 0.35], ["Si", 0.2473, 0.5, 0.3489], ["Si", 0.5004, 0.2513, 0.3498], ["Si", 0.7513, 0.0025, 0.3489], ["Si", 0.5037, 0.7516, 0.3482], ["Si", 0.746, 0.4996, 0.3489], ["Si", 0.125, 0.125, 0.3052], ["Si", 0.375, 0.375, 0.3052], ["Si", 0.125, 0.625, 0.3052], ["Si", 0.375, 0.875, 0.3052], ["Si", 0.625, 0.125, 0.3052], ["Si", 0.875, 0.375, 0.3052], ["Si", 0.625, 0.625, 0.3052], ["Si", 0.875, 0.875, 0.3052], ["Si", 0.0, 0.0, 0.2616], ["Si", 0.25, 0.25, 0.2616], ["Si", 0.0, 0.5, 0.2616], ["Si", 0.25, 0.75, 0.2616], ["Si", 0.5, 0.0, 0.2616], ["Si", 0.75, 0.25, 0.2616], ["Si", 0.5, 0.5, 0.2616], ["Si", 0.75, 0.75, 0.2616], ["Si", 0.125, 0.375, 0.218], ["Si", 0.375, 0.125, 0.218], ["Si", 0.125, 0.875, 0.218], ["Si", 0.375, 0.625, 0.218], ["Si", 0.625, 0.375, 0.218], ["Si", 0.875, 0.125, 0.218], ["Si", 0.625, 0.875, 0.218], ["Si", 0.875, 0.625, 0.218], ["Si", 0.0, 0.25, 0.1744], ["Si", 0.25, 0.0, 0.1744], ["Si", 0.0, 0.75, 0.1744], ["Si", 0.25, 0.5, 0.1744], ["Si", 0.5, 0.25, 0.1744], ["Si", 0.75, 0.0, 0.1744], ["Si", 0.5, 0.75, 0.1744], ["Si", 0.75, 0.5, 0.1744], ["Si", 0.125, 0.125, 0.1308], ["Si", 0.375, 0.375, 0.1308], ["Si", 0.125, 0.625, 0.1308], ["Si", 0.375, 0.875, 0.1308], ["Si", 0.625, 0.125, 0.1308], ["Si", 0.875, 0.375, 0.1308], ["Si", 0.625, 0.625, 0.1308], ["Si", 0.875, 0.875, 0.1308], ["Si", 0.9972, 0.0039, 0.0892], ["Si", 0.2507, 0.2503, 0.0838], ["Si", 0.011, 0.4874, 0.0886], ["Si", 0.2545, 0.7462, 0.0879], ["Si", 0.5014, 0.0003, 0.0849], ["Si", 0.7427, 0.2559, 0.0862], ["Si", 0.5013, 0.4995, 0.084], ["Si", 0.7478, 0.7493, 0.0873], ["Si", 0.1273, 0.3715, 0.0363], ["Si", 0.375, 0.1256, 0.0388], ["Si", 0.1249, 0.8786, 0.0494], ["Si", 0.3792, 0.6274, 0.0401], ["Si", 0.6231, 0.3785, 0.0358], ["Si", 0.8709, 0.1264, 0.0466], ["Si", 0.6292, 0.8726, 0.04], ["Si", 0.8768, 0.6114, 0.0519], ["Si", 0.9677, 0.259, 0.9988], ["Si", 0.2584, 0.9761, 0.0013], ["Si", 0.0143, 0.7274, 0.0142], ["Si", 0.2283, 0.534, 0.9967], ["Si", 0.5253, 0.2203, 0.9924], ["Si", 0.7412, 0.0183, 0.9993], ["Si", 0.4767, 0.7809, 0.9966], ["Si", 0.7862, 0.4868, 0.9998], ["Si", 0.9671, 0.4759, 0.7661], ["Sc", 0.6227, 0.4013, 0.5667], ["O", 0.8031, 0.9852, 0.9522], ["Sc", 0.8743, 0.1776, 0.9042], ["Sc", 0.6726, 0.3259, 0.6599], ["O", 0.5289, 0.7586, 0.9476], ["O", 0.2395, 0.4763, 0.5305], ["O", 0.1528, 0.482, 0.864], ["O", 0.092, 0.0547, 0.7321], ["Si", 0.5836, 0.7831, 0.8138], ["O", 0.3643, 0.8769, 0.9879], ["O", 0.9696, 0.4241, 0.8134], ["O", 0.6322, 0.1159, 0.9883], ["O", 0.9364, 0.7754, 0.9709], ["O", 0.1637, 0.9764, 0.8377], ["Sc", 0.7886, 0.0996, 0.5919], ["Si", 0.0454, 0.8997, 0.8571], ["O", 0.9217, 0.0136, 0.6722], ["Si", 0.4872, 0.7258, 0.8986], ["Si", 0.1675, 0.6652, 0.7324], ["Si", 0.6103, 0.1404, 0.5083], ["O", 0.0081, 0.6047, 0.5756], ["O", 0.7124, 0.7553, 0.7896], ["O", 0.0241, 0.0188, 0.4864], ["O", 0.492, 0.2441, 0.9416], ["O", 0.9716, 0.3643, 0.7315], ["O", 0.486, 0.2893, 0.8584], ["O", 0.0981, 0.5445, 0.7551], ["O", 0.234, 0.2706, 0.7509], ["O", 0.7223, 0.2015, 0.4808], ["Sc", 0.0622, 0.4755, 0.5327], ["O", 0.0135, 0.8355, 0.5422], ["O", 0.3607, 0.7868, 0.8816], ["Si", 0.5359, 0.1866, 0.8946], ["Si", 0.8712, 0.6727, 0.935], ["O", 0.4268, 0.9665, 0.6039], ["O", 0.4435, 0.4549, 0.5647], ["Si", 0.0421, 0.9825, 0.5365], ["Sc", 0.3401, 0.2831, 0.8132], ["O", 0.1937, 0.0525, 0.639], ["Sc", 0.1125, 0.1778, 0.5979], ["O", 0.2628, 0.5759, 0.7052], ["O", 0.9768, 0.1653, 0.9576], ["O", 0.3408, 0.0916, 0.7977], ["Sc", 0.3421, 0.6276, 0.5306], ["O", 0.9788, 0.5866, 0.9187], ["O", 0.0505, 0.7991, 0.6246], ["O", 0.2607, 0.5228, 0.9468], ["Sc", 0.4917, 0.0413, 0.7551], ["O", 0.6612, 0.4328, 0.7992], ["O", 0.0553, 0.5162, 0.66], ["Si", 0.6129, 0.6413, 0.5098], ["O", 0.2608, 0.7023, 0.4824], ["O", 0.3811, 0.3825, 0.4533], ["O", 0.5627, 0.9354, 0.7075], ["O", 0.7693, 0.5857, 0.9601], ["Sc", 0.8873, 0.7818, 0.767], ["O", 0.763, 0.9812, 0.8316], ["O", 0.2233, 0.7322, 0.5717], ["Sc", 0.0983, 0.9414, 0.6828], ["O", 0.5306, 0.7309, 0.5409], ["O", 0.6677, 0.4475, 0.7128], ["O", 0.9542, 0.0024, 0.8839], ["Sc", 0.454, 0.803, 0.6842], ["Sc", 0.3783, 0.1213, 0.6362], ["Sc", 0.1505, 0.108, 0.7889], ["O", 0.8715, 0.3698, 0.9832], ["O", 0.381, 0.8817, 0.4484], ["O", 0.8107, 0.7655, 0.9016], ["Sc", 0.9456, 0.4017, 0.6243], ["O", 0.7954, 0.747, 0.6892], ["Sc", 0.2555, 0.8952, 0.606], ["O", 0.4915, 0.8927, 0.7987], ["O", 0.0544, 0.7527, 0.7148], ["O", 0.6646, 0.0535, 0.5465], ["O", 0.8668, 0.8717, 0.4506], ["O", 0.5226, 0.6468, 0.8046], ["O", 0.5254, 0.0552, 0.4781], ["O", 0.1584, 0.2622, 0.8296], ["Sc", 0.0102, 0.9475, 0.9451], ["O", 0.5284, 0.6522, 0.7173], ["O", 0.8195, 0.5373, 0.6418], ["O", 0.5615, 0.7529, 0.6353], ["Sc", 0.3885, 0.5972, 0.7595], ["Si", 0.0655, 0.3708, 0.8495], ["Sc", 0.3446, 0.3188, 0.5305], ["Sc", 0.6665, 0.2957, 0.7557], ["O", 0.1743, 0.0138, 0.5576], ["O", 0.0165, 0.5388, 0.4774], ["O", 0.5355, 0.2557, 0.5297], ["O", 0.7662, 0.2894, 0.6042], ["O", 0.8711, 0.3694, 0.4497], ["O", 0.5923, 0.8019, 0.8666], ["Si", 0.7853, 0.0492, 0.7868], ["Sc", 0.1394, 0.4076, 0.7004], ["O", 0.8915, 0.1522, 0.7798], ["O", 0.7096, 0.9613, 0.622], ["O", 0.9549, 0.0708, 0.5672], ["O", 0.3831, 0.4554, 0.8006], ["O", 0.6852, 0.1645, 0.8946], ["Si", 0.3516, 0.2463, 0.7201], ["Sc", 0.6586, 0.6105, 0.6641], ["O", 0.973, 0.3037, 0.8821], ["O", 0.035, 0.2635, 0.6567], ["O", 0.0863, 0.8166, 0.8979], ["O", 0.2803, 0.8446, 0.6681], ["Sc", 0.4082, 0.3941, 0.6251], ["Sc", 0.9481, 0.6659, 0.6596], ["Sc", 0.6752, 0.578, 0.7615], ["O", 0.7537, 0.2127, 0.7017], ["O", 0.516, 0.2467, 0.6365], ["Sc", 0.9378, 0.1674, 0.7118], ["O", 0.263, 0.7306, 0.7646], ["O", 0.3175, 0.3368, 0.6799], ["O", 0.5793, 0.4716, 0.6299], ["Sc", 0.7388, 0.9242, 0.8903], ["O", 0.9816, 0.831, 0.8169], ["O", 0.4763, 0.265, 0.749], ["Sc", 0.151, 0.6158, 0.9058], ["Sc", 0.3586, 0.9521, 0.8485], ["Si", 0.071, 0.738, 0.5767], ["O", 0.7005, 0.7182, 0.4781], ["O", 0.1239, 0.6451, 0.9934], ["Sc", 0.5242, 0.4731, 0.8425], ["O", 0.5052, 0.5824, 0.8907], ["O", 0.2964, 0.2517, 0.5927], ["O", 0.5047, 0.568, 0.4812], ["O", 0.3738, 0.1077, 0.7025], ["O", 0.0302, 0.3343, 0.5727], ["Sc", 0.5785, 0.8769, 0.5869], ["O", 0.4653, 0.0583, 0.8834], ["O", 0.8145, 0.9466, 0.7488], ["O", 0.6893, 0.5378, 0.5352], ["Sc", 0.7507, 0.9275, 0.6853], ["O", 0.8657, 0.5843, 0.7594], ["O", 0.174, 0.0047, 0.9602], ["O", 0.6511, 0.1151, 0.7761], ["O", 0.2373, 0.2337, 0.4872]]}, "definitions": "The barrier for holes is the channel's valence edge less the insulator's, and that for electrons is the insulator's conduction edge less the channel's. By our own rule, the glass's valence edge passes over one filled level for every 20 anions, which in oxides usually puts it 0.2 to 0.7 eV under the highest, and with nitrogen can put it further. Its conduction edge passes over up to as many empty levels that are spread over fewer than ten atoms.", "run_times": ["r²SCAN and HSE06 on the channel's crystal in our DFT code (8 atoms): 26 s on 16 vCPUs (Intel Xeon).", "melt, quench and vibrations of the glass with PET-MAD, 6 runs (106 atoms): 912 to 1,011 s each on 4 vCPUs (Intel Xeon).", "r²SCAN relaxation of the glass in our DFT code, 6 runs (106 atoms): 208 to 504 s each on 16 vCPUs (AMD EPYC, Intel Xeon).", "levels of the glass in our DFT code, once with HSE06 and twice with dielectric-dependent PBE0, 6 runs (106 atoms): 251 to 939 s each on 16 vCPUs (AMD EPYC, Intel Xeon).", "melt and quench of the insulator on the channel with PET-MAD, 10 runs (226 atoms): 924 to 1,342 s each on 16 vCPUs (AMD EPYC).", "r²SCAN relaxation of the stack in our DFT code, 10 runs (226 atoms): 119 to 184 s each on 16 vCPUs (AMD EPYC, Intel Xeon)."]}